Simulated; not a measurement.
{"formula": "C6H2Cl3OTl", "space_group": "C2/c", "property": "band gap under pressure", "method": {"name": "r²SCAN+rVV10, from cells of slightly less and more volume with the shape and atoms relaxed, at 0 K", "program": "dft", "known_error": "In our tests of r²SCAN on nine mostly stiff crystals without moments, the gap's dE/d ln V was on average 1.0 eV from the measured one and its dE/dP 7 meV per GPa, though a soft crystal's error per GPa can be many times that."}, "notes": ["Its molecules, chains or layers are only weakly bound to one another, so the modulus, and any slope per GPa, is rough.", "The slopes leave out spin–orbit coupling, which can change them.", "The remaining notes are on the crystal's structure and ground state.", "The gap in r²SCAN+rVV10 is typically 20 to 30% too narrow, by our tests.", "With spin–orbit coupling a gap in r²SCAN+rVV10 is usually too narrow, so it needn't be nearer the real one than the gap without."], "caution": "Some of these results are doubtful; see the notes after them.", "structure": {"cell": {"a": 30.305, "b": 3.744, "c": 16.165, "beta": 121.79}, "sites": [["Tl", "8f", 0.0125, 0.2153, 0.1179], ["H", "8f", 0.1813, 0.3547, 0.9444], ["H", "8f", 0.2141, 0.2658, 0.7222], ["C", "8f", 0.0995, 0.3952, 0.0327], ["C", "8f", 0.1188, 0.3385, 0.9706], ["C", "8f", 0.1371, 0.4572, 0.6238], ["C", "8f", 0.1692, 0.409, 0.9952], ["C", "8f", 0.1878, 0.3807, 0.6514], ["C", "8f", 0.2035, 0.4502, 0.5866], ["O", "8f", 0.0516, 0.326, 0.0074], ["Cl", "8f", 0.0756, 0.1749, 0.8539], ["Cl", "8f", 0.1187, 0.3571, 0.7064], ["Cl", "8f", 0.2331, 0.1468, 0.3789]], "relaxed_in": "r²SCAN+rVV10", "starting_structure": "a measured one from the Crystallography Open Database"}, "values": {"gap_slope_with_pressure_meV_per_GPa": -117, "gap_slope_with_log_volume_eV": 1.69, "least_direct_gap_slope_with_log_volume_eV": 0.73, "hydrostatic_bulk_modulus_GPa": 14.4}, "ground_state": {"method": "r²SCAN+rVV10", "program": "dft", "energy_above_hull_meV_per_atom": 316, "band_gap_eV": 2.74, "band_gap_with_spin_orbit_eV": 2.53, "magnetic_order": "none"}, "notes_on_the_results": {"notes": ["With 2% less and more volume (steps of 0.02 in ln V), and the shape and atoms relaxed, the pressure changes by +0.31 and −0.26 GPa, which is a bulk modulus of 14.4 GPa. Each 1% of volume changes a by 0.20%, b by 0.52% and c by 0.31%, and the angles too.", "The r²SCAN+rVV10 gap changes by −34 meV when squeezed and by +33 meV when stretched, so dE/d ln V is 1.69 eV and dE/dP is −117.4 meV per GPa.", "The least direct gap changes by −15 meV when squeezed and by +14 meV when stretched, so its dE/d ln V is 0.73 eV and its dE/dP is −51.1 meV per GPa.", "A slope of under 1 eV in the volume is within the method's error, so even its sign is unsure.", "The remaining notes are on the crystal's structure and ground state.", "The ground state's band edges weren't searched for again with spin–orbit coupling, so its gap with that may be too wide."]}, "run_times": {"this_property": ["r²SCAN+rVV10 relaxation in a fixed cell, 7 runs (52 atoms, 80 k-points): from 27 s (1 step) to 97 s (7 steps) on 16 vCPUs, summing to 7.8 min.", "r²SCAN+rVV10 single point with band energies, 3 runs (52 atoms, 20 k-points, bands at 30 k-points): 19 to 22 s each on 16 vCPUs (AMD EPYC), summing to 63 s.", "Together these used 2.4 vCPU-hours."]}}